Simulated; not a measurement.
{"formula": "Ag2PtI6", "space_group": "P-31m", "property": "orbital make-up of the electronic states", "method": {"name": "r²SCAN+rVV10, with Löwdin's projections of the states", "program": "our DFT code", "known_error": "In our tests on 61 crystals, our DFT code and VASP agreed within 0.05 eV on a centre and 1 point on a share nine times in ten, but another choice of orbitals often changes a share by 10 to 60% of itself, and typically moves a centre by 0.1 eV, or by 0.3 for an early metal's d and 0.7 for a metal's p."}, "notes": ["Our DFT code projects the states on free atoms' orbitals, made orthogonal by Löwdin's method, and our own script averages over energy, so counts and shares are approximate.", "A shell's centre is the mean energy of the middle 80% of its filled states, over all its element's atoms, and its marks are the means around their 10% and 90% points. Its count includes its share of the bonds, so a formally empty shell has one too.", "Energies are from the valence-band top, and states are counted down to −12 eV, or −17 for I 5p. A shell may have gaps between its marks, so its centre is a mean and needn't be a level. Weight in a distant band can pull a mark far out, and the centre too.", "The shares of the highest filled and the lowest empty state are means over any states that are degenerate with them. Those within 0.3 eV can differ, since a flatter band nearby can outweigh that state.", "The rest of the states lies in shells that aren't named, such as most elements' outer s, or in no orbital, as between the atoms. Most metals' empty p shells aren't projected on, so their neighbours' counts and shares take in part of that weight.", "These states are calculated without spin–orbit coupling, which would split I 5p and Pt 5d.", "The remaining notes are on the crystal's structure and ground state.", "r²SCAN+rVV10 puts Cu's and Ag's filled d levels too high, so such a compound's gap is typically 1 to 2 eV too narrow, and can close."], "values": {"filled_shells": {"Ag 4d": {"electrons_per_atom": 9.9, "centre_eV": -2.87, "lower_mark_eV": -3.8, "upper_mark_eV": -1.2}, "Pt 5d": {"electrons_per_atom": 8.5, "centre_eV": -4.17, "lower_mark_eV": -5.1, "upper_mark_eV": -2.0}, "I 5p": {"electrons_per_atom": 5.2, "centre_eV": -2.48, "lower_mark_eV": -4.9, "upper_mark_eV": -0.4}}, "shares_within_0.3_eV_of_the_valence_band_top_percent": {"I 5p": 75, "Ag 4d": 22, "Pt 5d": 1, "the rest": 1}, "shares_within_0.3_eV_of_the_conduction_band_bottom_percent": {"I 5p": 66, "Pt 5d": 29, "Ag 4d": 1, "the rest": 4}, "shares_of_the_highest_filled_state_percent": {"I 5p": 78, "Ag 4d": 20, "Pt 5d": 2}, "shares_of_the_lowest_empty_state_percent": {"I 5p": 65, "Pt 5d": 30, "Ag 4d": 1, "the rest": 4}}, "structure": {"cell": {"a": 7.253, "c": 6.808}, "sites": [["Ag", "2c", "1/3", "2/3", 0], ["Pt", "1a", 0, 0, 0], ["I", "6k", 0.3, 0, 0.2335]], "relaxed_in": "r²SCAN+rVV10", "starting_structure": "a calculated one, made by putting other elements into a structure from the Materials Project or the Crystallography Open Database and relaxing it with the learned potential PET-OMat"}, "ground_state": {"method": "r²SCAN+rVV10", "program": "our DFT code", "energy_above_hull_meV_per_atom": 7, "magnetic_order": "none"}, "run_times": {"this_property": ["Our DFT code, r²SCAN+rVV10 single point with density of states (9 atoms, 5×5×5 k-mesh, 648-point k-mesh for the density of states): 19 s on 16 vCPUs (Intel Xeon)."]}}